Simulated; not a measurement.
{"formula": "Zn2Sc2O5", "space_group": "R3m", "property": "refractive index and optical absorption", "method": {"name": "r²SCAN by independent particles, moved to HSE06's gap, without excitons, local fields, phonons or spin–orbit coupling", "program": "dft", "known_error": "In our tests on 54 crystals with direct gaps over 1.2 eV, it missed the refractive index measured below the gap by 3% on average, while Abbe numbers were about a quarter too high, and absorption near the edge was often only half the measured."}, "notes": ["The remaining notes are on the crystal's structure and ground state.", "The gap in r²SCAN is typically 20 to 30% too narrow, by our tests."], "structure": {"cell": {"a": 3.341, "c": 34.065}, "sites": [["Zn", "3a", 0, 0, 0], ["Zn", "3a", 0, 0, 0.1607], ["Sc", "3a", 0, 0, 0.4138], ["Sc", "3a", 0, 0, 0.5801], ["O", "3a", 0, 0, 0.0808], ["O", "3a", 0, 0, 0.2181], ["O", "3a", 0, 0, 0.3516], ["O", "3a", 0, 0, 0.4765], ["O", "3a", 0, 0, 0.9427]], "relaxed_in": "r²SCAN", "starting_structure": "a calculated one from the Alexandria database"}, "values": {"refractive_index_at_long_wavelengths": 1.94, "electronic_permittivity": 3.76, "refractive_index_at_589_nm": 1.98, "refractive_index_at_589_nm_by_polarisation": {"across c": 1.99, "along c": 1.95}, "birefringence_at_long_wavelengths": 0.046, "birefringence_at_589_nm": 0.048, "abbe_number": 33, "onset_of_direct_absorption_at_1_per_μm_eV": 4.27, "onset_above_band_gap_eV": 0.01, "onset_of_direct_absorption_at_10_per_μm_eV": 5.47, "direct_absorption_at_589_nm_per_μm": 0, "efficiency_of_an_ideal_solar_cell_0.5_μm_thick_by_direct_absorption_percent": 0.0}, "ground_state": {"method": "r²SCAN", "program": "dft", "energy_above_hull_meV_per_atom": 106, "magnetic_order": "none"}, "notes_on_the_results": {"notes": ["Every transition is moved up by 1.18 eV, which makes the least direct gap 4.26 eV, as in HSE06. That is also its band gap.", "The transition across r²SCAN's least direct gap, at Γ, is allowed: its Kane energy 2|p|²/m is 5.07 eV, as a mean over polarisations (5.6 across c and 4.0 along c). That is summed over the 3 transitions within about 0.03 eV of the lowest.", "The polarisations' onsets lie close together: their spread, from where one reaches 1 per μm to where all do, is 0.01 eV.", "Up to 11 eV, the mean ε₂, smoothed, has peaks of 5.0 at 7.2 eV, 4.9 at 9.1 eV and 4.9 at 10.7 eV.", "The onsets share the error of HSE06's gap. In our tests on crystals other than halides to which it gave 4 to 6 eV, HSE06 missed 14 measured band gaps by 0.4 eV on average, nearly always too narrow, and 28 edges of absorption by as much, either way."]}, "run_times": {"this_property": ["HSE06 single point with band energies (9 atoms, 64 k-points, bands at 2 k-points): 10 s on 16 vCPUs (AMD EPYC).", "r²SCAN single point with independent-particle optics, 2 runs (9 atoms, 169 k-points): 13 s (1 k-point for the optics, 25 empty bands) and 3.1 min (36 empty bands) on 4 vCPUs (AMD EPYC).", "Together these used 16 vCPU-minutes."]}}